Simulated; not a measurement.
{"formula": "LaNiSi2", "space_group": "Cmcm", "property": "surface energy and work function", "of": {"face": "(1 1 0)", "termination": "La, with Si at 0.58 Å beneath it as cut"}, "method": {"name": "r²SCAN on a slab", "program": "dft", "known_error": "In our r²SCAN tests, work functions were 0.2 eV too low on average and up to 0.7 (37 faces of 16 crystals), and five elements' mean surface energies within 21% of measurement; compounds' are untested."}, "notes": ["The slab has no spin, so any moment that Ni would take up at the face is left out.", "The surface stress is rough: in our test on one face of a metal, it went from 0.8 to 1.9 N/m with the mesh and the thickness.", "The cut breaks 22.8 La–Si (3.15 to 3.25 Å), 11.4 La–Ni (3.19 Å) and 5.7 Ni–Si (2.40 Å) bonds per nm², for the two new faces together.", "The slab is bare and stoichiometric. A learned potential (PET-OMat) chose its cut and starting positions, from which r²SCAN relaxed it. A reconstruction may have been missed, and no other thickness was tried."], "structure": {"cell": {"a": 4.229, "b": 16.627, "c": 4.095}, "sites": [["La", "4c", 0, 0.108, 0.25], ["Ni", "4c", 0, 0.3177, 0.25], ["Si", "4c", 0, 0.4591, 0.25], ["Si", "4c", 0, 0.75, 0.25]], "relaxed_in": "r²SCAN", "starting_structure": "a calculated one from the Materials Project", "slab": {"atoms": 24, "thickness_A": 12.3, "surface_cell": {"a": 4.1, "b": 8.58, "gamma": 90.0}}}, "values": {"surface_energy_J_per_m2": 1.35, "work_function_eV": 2.74, "tensile_surface_stress_averaged_over_directions_N_per_m": 1.7, "outer_atoms_move_out_from_slab_middle_A": {"La": -0.11}}, "ground_state": {"method": "r²SCAN", "program": "dft", "energy_above_hull_meV_per_atom": 0, "magnetic_order": "none"}, "run_times": {"this_property": ["The learned potential PET-OMat, first guess at the structure, which DFT may not use (8 atoms): 8 s on 4 vCPUs (Intel Xeon).", "The learned potential PET-OMat, screening and relaxations of candidate slabs, 4 runs (at most 112 atoms): from 19 s (1 face) to 2.7 min (13 faces) on 16 vCPUs, summing to 4.0 min.", "r²SCAN relaxation in a fixed cell, 4 runs (cell with vacuum): from 23 s (16 atoms, 81 k-points, 5 steps) to 45 s (32 atoms, 49 k-points, 6 steps) on 16 vCPUs (AMD EPYC), summing to 2.1 min.", "r²SCAN single point, 8 runs: from 21 s (8 atoms, 1,456 k-points) to 41 s (32 atoms, 100 k-points, cell with vacuum) on 16 vCPUs (AMD EPYC), summing to 3.8 min.", "Together these used 2.7 vCPU-hours.", "These runs were for 4 cuts of its faces together."]}}